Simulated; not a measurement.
{"formula": "IrSe2", "space_group": "Pnma", "property": "infrared spectrum", "method": {"name": "r²SCAN, from the harmonic vibrations at Γ and the Born charges", "program": "our DFT code", "known_error": "In our tests of r²SCAN on 200 measured infrared and Raman lines of 41 crystals, half of the frequencies were within 1.6% and nine in ten within 7%, soft ones worst, but no intensity was compared with a measurement."}, "notes": ["By symmetry, the optical modes are 12Ag + 6B1g + 12B2g + 6B3g, seen in Raman spectra alone; 11B1u + 5B2u + 11B3u, seen in infrared spectra alone; and 6Au, seen in neither.", "Only a few kinds of bond are examined in naming a mode's motion, so it may also stretch others.", "The lines are at their harmonic, transverse frequencies. Stability away from Γ wasn't calculated. Intensities are areas, averaged over directions and for a mole of the formula as it's written. A relative one has the largest as 100, and is null where symmetry forbids the line. Brackets give the direction of the field that is absorbed. Only the main shares of the kinetic energy are given.", "The values leave out spin–orbit coupling."], "caution": "Some of these results are doubtful; see the notes after them.", "values": {"infrared_active_lines": 27, "strongest_line_cm-1": null}, "structure": {"cell": {"a": 21.147, "b": 3.762, "c": 5.98}, "sites": [["Ir", "4c", 0.0764, 0.25, 0.0692], ["Ir", "4c", 0.3048, 0.25, 0.057], ["Se", "4c", 0.1223, 0.25, 0.4501], ["Se", "4c", 0.2617, 0.25, 0.6814], ["Se", "4c", 0.3614, 0.25, 0.4264], ["Se", "4c", 0.491, 0.25, 0.7236]], "relaxed_in": "r²SCAN", "starting_structure": "a measured one from the Crystallography Open Database"}, "ground_state": {"method": "r²SCAN", "program": "our DFT code", "energy_above_hull_meV_per_atom": 0, "magnetic_order": "none"}, "notes_on_the_results": {"notes": ["In r²SCAN the gap is only 0.24 eV, under the 0.3 eV that we ask of an infrared spectrum. So the spectrum's numbers are only as calculated, and none but the number of lines counts as a value.", "The second strongest line, at 241 cm⁻¹, is 85% as strong as the strongest, so a small error could make them change places.", "The Born charges, as means over directions and each element's atoms, are −2.40 for Ir and 1.20 for Se. A line's dipole needn't follow from the mean Born charges, since their principal values run from −3.34 to −1.08 for Ir and from 0.02 to 3.08 for Se.", "The remaining notes are on the crystal's structure and ground state.", "Only estimates put some other structures of this formula higher, so one may still be lower. They rest partly on a stored DFT result in VASP's r²SCAN, shifted by a fit to the scale of our DFT code's r²SCAN, and partly on a structure that a learned potential relaxed, and DFT didn't.", "In r²SCAN, a gap as narrow as this crystal's is often half the real one, or less."]}, "run_times": {"this_property": ["Our DFT code, r²SCAN DFPT Γ-point phonons, permittivity and Born charges with their ground state (24 atoms, 80 k-points, further k-points of its own for the field's response): 4.8 min on 16 vCPUs (AMD EPYC)."]}}